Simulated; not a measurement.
{"material": "amorphous SiO₂/largely crystalline HfO₂ with an oxide layer of 50% Ba and 50% Nb", "family": "dipole layers between amorphous silica and largely crystalline hafnia", "design": {"dopant": "Ba", "codopant": "Nb", "share": 50}, "added_cations_1e14_per_cm2": {"Ba": 3.63, "Nb": 3.63}, "method": "Learned potentials made this structure. NEP89 quenched the two films, and PET-MAD relaxed them, and then, with every mass set to 25 u, melted the middle of the stack at 5000 K, held it at 3200 K for 4.5 ps, cooled it to 1400 K in 9 ps and then to 100 K, and relaxed it. r²SCAN at 500 eV (PAW, Γ point, dipole correction) then relaxed it for up to 12 steps, towards 0.12 eV/Å. Atoms tagged 0 stayed where the potentials put them, and those tagged 2 moved as one body. The undoped stacks' and crystalline oxides' values were calculated beforehand in the DFT code, with the same PAW files. A threshold shift is the vacuum step of a blank, which is the same stack with a layer of HfO₂, less this stack's.", "check_against_measurements": "This method missed its check: for six elements, differences between mean shifts were 0.32 V off, where 0.25 was allowed and predicting no change gives 0.44. That supports a large change's direction, and not its size. The other quantities are unchecked. No measured shift was compared for Ba. No measured shift was compared for Nb.", "limits": "There is no silicon channel, gate metal or fixed charge, and the layer was put at the interface by hand. The potentials have no explicit long-range electrostatics. PET-MAD's energies favour large dipoles more than r²SCAN's do, so it probably exaggerates differences between layers. The slab's free faces can set its gap. The melt's height is fixed by an assumed volume for each oxide, which the added thickness mostly repeats.", "note": "This is one small glass. Its step scatters from glass to glass by 0.6 to 1.2 V, depending on the layer, so only the mean of many is a prediction. A state's shares are as the DFT code divides it among the atoms, and another division would give other shares.", "zero_of_the_shifts": "The blank only adds HfO₂ to HfO₂, which should shift nothing, yet its vacuum step lies 0.26 ± 0.05 V from that of the stack with no layer, for an unknown cause. So the zero of these shifts is unsure by about that much, and those from the blank were mostly more negative than the measured ones.", "threshold_shift_of_all_cells_V": {"mean": -0.804, "standard_error": 0.074, "cells": 128, "mean_from_the_stack_with_no_layer": -0.539}, "r2SCAN": {"vacuum_step_hafnia_less_silica_eV": -1.516, "slab_gap_eV": 2.823, "highest_filled_state_shares": {"Si": 0.05, "O": 0.93, "Hf": 0.0, "Nb": 0.0, "Ba": 0.02}, "lowest_empty_state_shares": {"Si": 0.01, "O": 0.34, "Hf": 0.04, "Nb": 0.61, "Ba": 0.0}, "threshold_shift_V": -0.178, "largest_force_left_eV_per_angstrom": 0.356, "dopants": {"Ba": {"effective_coordination_number": 4.2, "oxygen_bond_angstrom": 2.641, "share_of_its_oxygens_on_Si": 0.67, "share_of_its_oxygens_on_Hf": 0.33}, "Nb": {"effective_coordination_number": 4.73, "oxygen_bond_angstrom": 1.93, "share_of_its_oxygens_on_Si": 0.33, "share_of_its_oxygens_on_Hf": 0.62}}, "Si_O_Si_bridges": 39, "oxygens_on_one_Si": 18, "O_O_bonds": 0}, "structure_from_the_learned_potentials": {"cell_angstrom": [10.5, 10.5, 30.0], "elements": "Si O O O O O Si O O O O O Si Si O Si O O O Si O O O Si O Si Si Si O O Si Si O Si Si Si O O O Si Si O Si O O Si O O O O O Si O Si O O O O Si O Si O Si O O O O O O O O O O O O O O O Hf Hf O O O O O Hf Hf Hf Hf O O O O O O O Hf O Hf Hf O Hf O Hf Hf O O O O O Hf O O O O O O Hf O O O Hf O O Hf Hf O Hf O O Hf O Hf Hf O Hf O O O O O O Hf Hf O O O O O Nb O O O Ba O O Nb O Nb O Ba O Ba Nb Ba O", "tags": "1101111100111111100001001000011101100010000010000010101010100010111001111112221212212121112122112122222122211121121221121211111222122122111222111111111111111111111111", "positions_angstrom": [[0.301, 3.796, 10.69], [9.98, 10.316, 16.165], [5.498, 1.942, 7.904], [7.268, 6.523, 11.306], [9.502, 4.592, 11.253], [7.206, 9.222, 11.743], [2.056, 6.239, 9.509], [8.974, 5.198, 17.647], [8.62, 5.064, 6.805], [3.021, 6.167, 8.111], [0.781, 6.533, 18.472], [7.324, 6.432, 15.265], [6.492, 7.951, 11.098], [6.713, 4.908, 15.268], [3.699, 5.81, 13.15], [8.544, 9.756, 15.782], [9.804, 7.214, 16.261], [2.45, 4.68, 5.902], [6.457, 4.384, 8.133], [3.416, 8.642, 6.366], [3.221, 0.674, 7.544], [8.464, 5.83, 9.203], [1.993, 8.897, 7.161], [6.089, 3.212, 7.082], [6.466, 7.181, 18.893], [8.752, 9.887, 7.427], [2.376, 6.126, 6.596], [6.188, 8.374, 7.916], [5.011, 3.895, 6.079], [3.918, 1.675, 10.04], [3.592, 7.177, 12.239], [4.359, 4.285, 13.467], [9.232, 0.253, 6.127], [8.796, 6.074, 10.781], [2.19, 9.799, 13.729], [0.744, 7.982, 7.688], [3.233, 3.182, 7.897], [9.786, 8.64, 7.599], [1.083, 7.515, 9.195], [7.53, 5.58, 7.92], [8.826, 3.444, 6.706], [0.48, 1.343, 7.744], [0.002, 1.269, 6.185], [3.533, 9.895, 5.335], [2.859, 6.685, 10.861], [3.462, 3.5, 6.298], [7.404, 2.807, 6.234], [4.726, 8.61, 7.299], [8.807, 0.345, 8.746], [3.287, 2.171, 5.391], [5.144, 9.775, 15.973], [3.953, 1.818, 8.446], [9.606, 6.156, 13.904], [2.821, 0.724, 5.938], [0.046, 2.586, 16.133], [9.991, 2.781, 5.778], [5.928, 4.514, 13.89], [9.069, 2.975, 8.248], [8.82, 7.053, 14.905], [6.768, 6.92, 7.498], [9.789, 1.638, 8.805], [0.836, 6.633, 6.758], [9.877, 6.567, 17.706], [7.237, 9.408, 7.253], [6.146, 8.349, 9.533], [10.291, 2.292, 10.191], [1.214, 4.83, 9.754], [3.229, 7.18, 5.684], [1.272, 0.677, 5.424], [9.827, 7.186, 11.128], [3.493, 3.831, 14.773], [5.035, 7.816, 11.888], [1.012, 5.468, 20.761], [9.389, 3.121, 18.909], [6.79, 3.711, 19.13], [10.06, 5.398, 24.616], [2.003, 5.404, 24.655], [7.571, 3.656, 22.847], [3.957, 3.632, 16.739], [0.855, 0.148, 24.236], [7.5, 0.417, 15.234], [10.097, 3.647, 22.658], [2.004, 8.897, 24.655], [8.925, 8.78, 20.99], [4.804, 5.41, 24.597], [10.459, 0.03, 20.519], [3.435, 8.902, 23.12], [0.009, 3.604, 20.581], [2.49, 5.408, 19.167], [3.713, 0.453, 18.939], [4.806, 1.909, 24.598], [3.779, 8.943, 21.055], [10.097, 7.15, 22.659], [4.846, 7.154, 22.638], [1.071, 1.76, 20.727], [6.17, 1.838, 20.778], [8.688, 5.405, 23.143], [3.687, 7.056, 19.006], [8.687, 1.906, 23.143], [0.855, 7.15, 24.237], [7.573, 7.157, 22.847], [6.096, 0.158, 24.23], [4.805, 8.907, 24.594], [1.178, 0.748, 16.527], [0.856, 3.649, 24.237], [2.317, 0.15, 22.837], [4.845, 3.653, 22.642], [7.716, 9.255, 17.113], [8.914, 0.126, 19.252], [3.685, 5.311, 20.939], [6.097, 3.656, 24.23], [9.0, 1.993, 21.078], [5.624, 4.896, 16.465], [7.245, 5.407, 24.66], [3.64, 1.981, 20.954], [2.319, 3.653, 22.84], [10.06, 8.906, 24.615], [7.675, 8.977, 19.232], [6.219, 9.006, 20.607], [2.007, 1.899, 24.655], [1.378, 3.261, 11.838], [6.097, 7.157, 24.227], [6.162, 5.5, 20.824], [2.576, 2.133, 17.151], [4.95, 7.273, 20.513], [7.56, 5.536, 19.407], [2.841, 5.236, 17.131], [3.436, 1.902, 23.123], [7.248, 1.909, 24.665], [7.569, 0.159, 22.848], [5.153, 3.677, 20.565], [7.245, 8.909, 24.661], [3.435, 5.405, 23.123], [4.909, 0.116, 20.517], [2.316, 7.152, 22.836], [8.687, 8.908, 23.141], [0.97, 8.846, 20.448], [5.328, 2.043, 16.429], [1.454, 3.595, 19.125], [4.844, 0.156, 22.642], [10.065, 1.899, 24.611], [10.095, 0.146, 22.656], [10.441, 7.202, 20.579], [7.743, 1.849, 19.5], [2.868, 8.322, 13.196], [1.07, 0.57, 18.53], [0.698, 9.992, 13.321], [2.338, 10.068, 15.35], [3.974, 3.564, 18.899], [6.2, 0.489, 16.771], [6.355, 0.235, 18.758], [3.178, 0.497, 13.003], [7.911, 1.824, 17.362], [0.974, 4.708, 14.105], [9.032, 7.339, 18.908], [4.133, 3.185, 12.337], [2.715, 1.749, 11.566], [8.53, 8.632, 14.596], [2.486, 1.86, 19.241], [8.958, 5.356, 20.849], [4.5, 7.353, 16.659], [7.976, 3.897, 15.518], [9.832, 9.542, 11.377], [9.035, 3.22, 16.968], [5.783, 10.478, 13.317], [1.611, 0.638, 10.809]]}, "structure_after_r2SCAN": {"cell_angstrom": [10.5, 10.5, 30.0], "elements": "Si O O O O O Si O O O O O Si Si O Si O O O Si O O O Si O Si Si Si O O Si Si O Si Si Si O O O Si Si O Si O O Si O O O O O Si O Si O O O O Si O Si O Si O O O O O O O O O O O O O O O Hf Hf O O O O O Hf Hf Hf Hf O O O O O O O Hf O Hf Hf O Hf O Hf Hf O O O O O Hf O O O O O O Hf O O O Hf O O Hf Hf O Hf O O Hf O Hf Hf O Hf O O O O O O Hf Hf O O O O O Nb O O O Ba O O Nb O Nb O Ba O Ba Nb Ba O", "tags": "1101111100111111100001001000011101100010000010000010101010100010111001111112221212212121112122112122222122211121121221121211111222122122111222111111111111111111111111", "positions_angstrom": [[0.302, 3.764, 10.702], [10.0, 9.955, 15.933], [5.498, 1.942, 7.904], [7.358, 6.628, 11.349], [9.462, 4.541, 11.162], [7.116, 9.336, 11.754], [2.032, 6.186, 9.481], [9.03, 4.815, 17.341], [8.62, 5.064, 6.805], [3.021, 6.167, 8.111], [0.833, 6.133, 18.179], [7.414, 6.115, 15.072], [6.492, 8.008, 11.115], [6.797, 4.6, 15.049], [3.783, 5.659, 13.069], [8.588, 9.384, 15.475], [9.957, 6.782, 15.943], [2.45, 4.68, 5.902], [6.457, 4.384, 8.133], [3.416, 8.642, 6.366], [3.221, 0.674, 7.544], [8.443, 5.866, 9.206], [1.993, 8.897, 7.161], [6.089, 3.212, 7.082], [6.508, 6.802, 18.588], [8.752, 9.887, 7.427], [2.376, 6.126, 6.596], [6.188, 8.374, 7.916], [5.011, 3.895, 6.079], [3.879, 1.582, 10.02], [3.625, 7.041, 12.155], [4.424, 4.117, 13.254], [9.232, 0.253, 6.127], [8.833, 6.07, 10.779], [2.343, 9.663, 13.618], [0.744, 7.982, 7.688], [3.233, 3.182, 7.897], [9.786, 8.64, 7.599], [1.086, 7.486, 9.184], [7.53, 5.58, 7.92], [8.826, 3.444, 6.706], [0.48, 1.343, 7.744], [0.002, 1.269, 6.185], [3.533, 9.895, 5.335], [2.874, 6.552, 10.812], [3.462, 3.5, 6.298], [7.404, 2.807, 6.234], [4.726, 8.61, 7.299], [8.807, 0.345, 8.746], [3.287, 2.171, 5.391], [5.162, 9.362, 15.771], [3.953, 1.818, 8.446], [9.631, 5.722, 13.625], [2.821, 0.724, 5.938], [0.097, 2.248, 15.839], [9.991, 2.781, 5.778], [6.013, 4.273, 13.651], [9.069, 2.975, 8.248], [8.908, 6.675, 14.616], [6.768, 6.92, 7.498], [9.789, 1.638, 8.805], [0.836, 6.633, 6.758], [9.934, 6.18, 17.412], [7.237, 9.408, 7.253], [6.176, 8.374, 9.533], [10.285, 2.256, 10.202], [1.205, 4.773, 9.732], [3.229, 7.18, 5.684], [1.272, 0.677, 5.424], [9.921, 7.14, 11.112], [3.588, 3.532, 14.519], [5.042, 7.692, 11.822], [1.068, 5.095, 20.468], [9.437, 2.738, 18.601], [6.836, 3.328, 18.841], [10.106, 5.013, 24.305], [2.049, 5.018, 24.344], [7.617, 3.27, 22.536], [4.052, 3.22, 16.474], [0.901, -0.237, 23.925], [7.54, 0.022, 14.905], [10.143, 3.262, 22.347], [2.05, 8.512, 24.344], [8.963, 8.389, 20.672], [4.851, 5.024, 24.286], [10.498, -0.341, 20.208], [3.481, 8.517, 22.809], [0.056, 3.23, 20.276], [2.541, 5.021, 18.867], [3.768, 0.097, 18.625], [4.852, 1.524, 24.287], [3.826, 8.558, 20.731], [10.143, 6.764, 22.348], [4.892, 6.769, 22.327], [1.123, 1.382, 20.44], [6.219, 1.45, 20.476], [8.734, 5.02, 22.832], [3.744, 6.649, 18.682], [8.734, 1.52, 22.832], [0.901, 6.765, 23.926], [7.619, 6.772, 22.536], [6.142, -0.228, 23.919], [4.851, 8.522, 24.283], [1.197, 0.399, 16.245], [0.903, 3.264, 23.926], [2.363, -0.236, 22.526], [4.891, 3.268, 22.331], [7.746, 8.867, 16.787], [8.956, -0.258, 18.937], [3.738, 4.916, 20.628], [6.144, 3.271, 23.919], [9.051, 1.604, 20.763], [5.71, 4.531, 16.245], [7.291, 5.022, 24.349], [3.683, 1.617, 20.646], [2.366, 3.268, 22.529], [10.106, 8.521, 24.304], [7.714, 8.598, 18.914], [6.265, 8.627, 20.294], [2.053, 1.514, 24.344], [1.392, 3.185, 11.835], [6.144, 6.772, 23.916], [6.218, 5.124, 20.526], [2.62, 1.783, 16.86], [4.998, 6.893, 20.193], [7.592, 5.157, 19.101], [2.849, 4.811, 16.803], [3.482, 1.517, 22.812], [7.294, 1.524, 24.354], [7.615, -0.226, 22.537], [5.212, 3.295, 20.267], [7.291, 8.523, 24.35], [3.482, 5.019, 22.812], [4.956, -0.27, 20.201], [2.363, 6.767, 22.524], [8.733, 8.523, 22.83], [1.006, 8.472, 20.142], [5.385, 1.654, 15.959], [1.5, 3.22, 18.831], [4.89, -0.23, 22.33], [10.111, 1.514, 24.3], [10.142, -0.239, 22.345], [10.487, 6.827, 20.276], [7.784, 1.458, 19.192], [2.795, 8.136, 13.065], [1.113, 0.208, 18.247], [0.865, 10.168, 13.335], [2.502, 9.741, 15.246], [4.035, 3.188, 18.594], [6.228, 0.085, 16.45], [6.397, -0.148, 18.451], [3.351, 0.324, 12.868], [7.923, 1.454, 17.052], [1.145, 4.588, 14.338], [9.082, 6.97, 18.58], [4.267, 3.029, 12.105], [2.659, 1.611, 11.524], [8.713, 8.261, 14.294], [2.527, 1.484, 18.95], [9.007, 4.978, 20.528], [4.516, 6.982, 16.32], [8.016, 3.531, 15.223], [9.819, 9.462, 11.526], [9.068, 2.831, 16.674], [6.005, 11.298, 12.895], [1.576, 0.518, 10.739]]}, "run_times": ["melt and quench of 2 cells with the learned potential PET-MAD, 64 runs (166 atoms): 2,887 to 5,037 s each on 4 vCPUs (AMD EPYC, Intel Xeon).", "r²SCAN relaxation, 128 runs (166 atoms): 111 to 1,310 s each on 16 vCPUs (AMD EPYC, Intel Xeon).", "HSE06 single point, 4 runs (166 atoms): 377 to 458 s each on 16 vCPUs (AMD EPYC)."]}